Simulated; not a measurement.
{"formula": "Mn2SnO4", "space_group": "Imma", "property": "magnetic ground state among collinear orders", "method": {"name": "r²SCAN+U (U = 1.7 eV on Mn)", "program": "dft", "known_error": "On oxides and halides with a U in our tests, it told rightly whether a magnet has a net moment or is an antiferromagnet in 158 of 184, missed measured ordered moments by 0.3 μB on average, and gave an order to 10 of 11 that really have none. Its competing phases and elements may have used one too. Put on one zero, their energies agreed within 0.13 meV per atom in nine of ten, but about one magnetic run in fifty ended in another state."}, "notes": ["The moments are spins alone, and a site's is that within a sphere whose radius is about 0.4 of its atom's shortest bond.", "A label such as Mn1 counts that element's sites, in the structure's order.", "The values with spin–orbit coupling rest on a further run, with no atom moved and the spins started along c. All the others leave it out.", "In our tests on oxides of divalent Mn or Ni, the gap in r²SCAN with a U was mostly too narrow, by up to 1.8 eV."], "caution": "Some of these results are doubtful; see the notes after them.", "values": {"magnetic_order": "ferrimagnetic", "kind_of_order_is_decided_in_this_method": true, "net_moment_μB_per_formula_unit": 0.0, "site_moments_μB": {"Mn1": 4.23, "Mn2": -4.08}, "with_spin_orbit": {"sizes_of_spin_moments_μB": {"Mn": {"from": 4.08, "to": 4.22}}}, "without_it_on_the_same_k_points": {"sizes_of_spin_moments_μB": {"Mn": {"from": 4.08, "to": 4.23}}}, "list_of_orders": [{"order": "the ground state's order (spins opposed in none of the Mn1–Mn1 pairs at 3.11 Å, all of the Mn1–Mn2 pairs at 3.67 Å and all at 3.83 Å)", "energy_meV_per_magnetic_atom": -34}, {"order": "spins opposed in half of the Mn1–Mn1 pairs at 3.11 Å, 3/4 of the Mn1–Mn2 pairs at 3.67 Å and 3/4 at 3.83 Å", "energy_meV_per_magnetic_atom": -31}, {"order": "spins opposed in none of the Mn1–Mn1 pairs at 3.11 Å, all of the Mn1–Mn2 pairs at 3.67 Å and none at 3.83 Å", "energy_meV_per_magnetic_atom": -30}, {"order": "spins opposed in all of the Mn1–Mn1 pairs at 3.11 Å, half of the Mn1–Mn2 pairs at 3.67 Å and half at 3.83 Å", "energy_meV_per_magnetic_atom": -27}, {"order": "parallel spins", "energy_meV_per_magnetic_atom": 0}]}, "measured": ["Measured on Mn2SnO4 (spinel, Fd-3m): saturation moment per atom 0.0543 μB (magnetisation).", "Measured on Mn2SnO4 (spinel, Fd-3m): saturation moment per atom 0.05 μB (0 K).", "Measured on Mn2SnO4 (spinel, Fd-3m): saturation moment per atom 0.05 μB."], "structure": {"cell": {"a": 6.212, "b": 6.318, "c": 8.986}, "sites": [["Mn", "4c", 0.25, 0.25, 0.25], ["Mn", "4e", 0, 0.25, 0.6401], ["Sn", "4a", 0, 0, 0], ["O", "8h", 0, 0.0138, 0.2268], ["O", "8i", 0.2257, 0.25, 0.0011]], "relaxed_in": "r²SCAN+U (U = 1.7 eV on Mn)", "starting_structure": "a calculated one from the Alexandria database"}, "ground_state": {"method": "r²SCAN+U", "program": "dft", "energy_above_hull_meV_per_atom": 0}, "notes_on_the_results": {"notes": ["By their coarse meshes of k-points, the list's energies can be several meV off.", "Spins are parallel out to 3.11 Å, and opposed in all of the Mn1–Mn2 pairs at 3.66 Å and in none of the Mn2–Mn2 pairs at 3.68 Å.", "This is the lowest state found from 14 collinear starts. The list's distances and energies, per Mn, are from rougher runs with fewer k-points, on the structure relaxed from parallel spins. With the two compared states relaxed and with the full k-points, this state lies 35 meV per Mn below parallel spins. The list leaves out further states, from −29 up.", "The electrons with a U may settle in several states, and this is the lowest that a search found in this cell."]}}